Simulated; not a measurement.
{"material": "amorphous Ta₃₆Al₃₅Hf₂₉ oxide", "nominal_atomic_percent": {"Al": 11.65, "Hf": 9.65, "O": 66.72, "Ta": 11.98}, "how_its_cells_were_made": "The learned potential PET-MAD-S 1.6 cooled 6 melts of about 102 atoms (starting temperature 4200 to 4500 K) at 92 to 99 K/ps, with its pressure corrected to DFT's, to 45% of their starting temperature, and then to 300 K in a few ps. VASP, in r²SCAN+rVV10 without spin, then relaxed each glass's atoms and volume at 0 K. Springs kept the hot anions from pairing. So fast a quench leaves more disorder than a real glass has, and the composition may really crystallise or unmix.", "cells": 6, "density": {"method": "The volume that VASP's r²SCAN+rVV10 gave after the learned potential's quench.", "known_error": "It was 4% from the measured density (root mean square) in 45 oxide glasses and dense films.", "g_per_cm3": 6.97}, "thermal_conductivity": {"method": "Calculated by the harmonic theory of Allen and Feldman, in r²SCAN+rVV10 without spin, by our plane-wave PAW DFT code. That relaxed each cell's atoms again at its volume, to 0.003 eV/Å, and found its force constants by perturbation theory, at 500 eV and Γ. They were interpolated to 4×4×4 wavevectors, with the long-ranged forces of the Born charges. A mode's diffusivity sums its couplings to the others by the heat flux, and we gave that sum's delta function a Gaussian's standard deviation of 1.2 to 1.3 meV, which is four spacings of the lower half of the modes. The modes have Bose–Einstein statistics, and the structure is frozen at every temperature. Anharmonicity, the long free paths of sound waves, any electrons' heat and a film's interfaces are left out.", "known_error": "It usually reads low, and it failed its check on films. For about 55 bulk oxide glasses at room temperature, it gave a median 0.8 of the measured value, and 0.65 to 1.1 for eight in ten. About a quarter of those were measured as diffusivities, which we multiplied by our own heat capacities. For 19 oxide and nitride films the median was 0.8 too, but that range was 0.5 to 1.6, and it predicted the changes between one laboratory's films no better than assuming none. In–Zn and In–Ga–Zn oxides read 0.45 to 0.75, and no oxide of Hf or Zr could be checked. Other temperatures are nearly unchecked, and the cold values can be much lower still, as Si₃N₄'s was at 100 K.", "numerical_tests": "In tests on three to fourteen oxide cells each, other k-points, a higher cutoff or HSE06 moved the value at 300 K by under 2%. Twice the atoms moved Al₂O₃'s by 2%, and SiO₂'s by −1 ± 8%. VASP's force constants, with our own sum, agreed within 3% in two cells.", "at_300_k_w_per_m_k": 0.761, "its_standard_error_over_the_cells": 0.02, "by_cell_at_300_k_w_per_m_k": {"1": 0.764, "2": 0.698, "3": 0.844, "4": 0.761, "5": 0.72, "6": 0.78}, "thermal_diffusivity_at_300_k_mm2_per_s": 0.323, "by_temperature_w_per_m_k": {"100 K": 0.353, "150 K": 0.5, "200 K": 0.613, "250 K": 0.698, "300 K": 0.761, "400 K": 0.843, "500 K": 0.891, "600 K": 0.92}}, "minimum_thermal_conductivity": {"method": "Cahill and Pohl's formula, for comparison, with the speeds of sound from Voigt's averages of VASP's r²SCAN+rVV10 elastic constants. For those a learned potential proposed how the ions follow a strain.", "known_error": "For about 75 oxides and nitrides, the value at 300 K was a median 1.0 times the measured one, and 0.7 to 1.6 for eight in ten. Such cells' Young's moduli average about a fifth under the measured ones, so the speeds are probably a tenth low.", "longitudinal_and_transverse_speeds_km_per_s": [4.85, 2.59], "at_300_k_w_per_m_k": 0.93, "at_high_temperature_w_per_m_k": 1.0}, "thermodynamics": {"method": "Our harmonic sums over the same r²SCAN+rVV10 modes of our DFT code, at constant volume.", "known_error": "They weren't checked against measurements. They leave out anharmonicity, expansion, the glass transition and the configurational entropy.", "heat_capacity_j_per_g_k": {"100 K": 0.132, "150 K": 0.202, "200 K": 0.259, "250 K": 0.304, "300 K": 0.338, "400 K": 0.383, "500 K": 0.41, "600 K": 0.427}, "vibrational_entropy_at_300_k_j_per_k_and_mole_of_atoms": 18.2, "zero_point_energy_mev_per_atom": 76.5}, "vibrations": {"method": "Our sums over the same harmonic r²SCAN+rVV10 modes and Allen–Feldman diffusivities of our DFT code, with the cells pooled. A participation ratio is 1 where all atoms share a mode's energy equally.", "known_error": "They weren't checked against measurements. In four cells of various glasses, VASP's wavenumbers agreed within about 5 cm⁻¹ (root mean square). So small a cell describes the lowest band poorly, and overstates a localised mode's participation ratio.", "columns": ["per cent of the modes", "their mean diffusivity in mm²/s", "per cent of the conductivity at 300 K", "their mean participation ratio at Γ", "per cent of the infrared intensity at Γ, by the Born charges of every cell"], "by_wavenumber_per_cm": {"0 to 100": [8.7, 0.524, 19.5, 0.2, 0.6], "100 to 200": [15.8, 0.329, 21.6, 0.29, 3.7], "200 to 300": [14.8, 0.322, 18.3, 0.39, 11.0], "300 to 400": [13.9, 0.312, 15.0, 0.38, 16.6], "400 to 500": [12.5, 0.262, 9.8, 0.32, 15.0], "500 to 600": [10.6, 0.248, 6.6, 0.28, 16.2], "600 to 700": [8.6, 0.258, 4.6, 0.24, 16.8], "700 to 800": [6.5, 0.261, 2.8, 0.22, 9.3], "800 to 900": [5.1, 0.217, 1.4, 0.15, 6.1], "900 to 1000": [3.0, 0.148, 0.4, 0.08, 3.9], "1000 to 1100": [0.6, 0.077, 0.0, 0.03, 0.7], "1100 to 1200": [0.1, 0.026, 0.0, 0.02, 0.1]}}, "dielectric_response": {"method": "Perturbation theory in r²SCAN+rVV10 by our DFT code, on a shifted 2×2×2 mesh, with the ions' part from the harmonic modes at Γ. One soft mode can dominate that part in a cell, so these are medians over every cell.", "known_error": "These weren't themselves checked against measurements. In 356 oxide cells both constants were a median 2% above those of a method in VASP, whose static constant erred by about 25% against measured oxides. That one was 1.6 to 1.8 times too high for five of nine films with much La or Zr, and only 0.4 to 0.6 of the four highest measured constants, those of Nb₂O₅, SrTa₂O₆, LaLuO₃ and a bismuth borate.", "electronic_dielectric_constant": 3.8, "static_dielectric_constant": 15.1, "mean_born_charges_e": {"Al": 3.11, "Hf": 4.96, "O": -2.25, "Ta": 5.49}}, "run_times": ["r²SCAN+rVV10 relaxation, perturbation theory with a field and Allen–Feldman sums in our DFT code, 6 runs (99 to 103 atoms): 559 to 697 s each on 16 vCPUs (AMD EPYC)."]}